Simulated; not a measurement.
{"formula": "CaHAsO4·H2O", "space_group": "Pbcn", "property": "point defect", "of": {"defect": "F on O's site", "site": ["O", "8d", 0.1074, 0.0051, 0.6595]}, "method": {"name": "r²SCAN+rVV10 supercell at one k-point, searched from several starting structures in PBEsol, corrected for its size, and set against HSE06's band edges", "program": "VASP 6.6.1, with our DFT code for the band edges and the permittivity, and pydefect 0.10.1 for the correction"}, "notes": ["The remaining notes are on the crystal's structure and ground state.", "The gap in r²SCAN+rVV10 is typically 20 to 30% too narrow, by our tests."], "caution": "Some of these results are doubtful; see the notes after them.", "values": {"host_band_gap_eV": 6.28, "stable_charges": [1, -1], "transition_levels": [{"charges": "+1/-1", "above_valence_band_eV": 3.74, "below_conduction_band_eV": 2.53}], "formation_energy_with_fermi_level_at_valence_band_top_eV": {"+1": -2.13, "0": 2.34, "-1": 5.35}, "formation_energy_with_fermi_level_in_mid_gap_eV": 1.01, "growth_for_these_energies": {"favours_the_defect": "most", "chemical_potentials_from_elements_at_0_K_eV": {"F": -3.68, "O": -1.78}, "in_equilibrium_with": ["H₂ gas at 1000 K and 1 bar", "solid Ca₅(AsO₄)₃(OH) from the Materials Project", "solid Ca₅(AsO₄)₃F from the Materials Project"]}}, "structure": {"cell": {"a": 6.877, "b": 7.885, "c": 15.766}, "sites": [["Ca", "8d", 0.1238, 0.1844, 0.0459], ["H", "8d", 0.0841, 0.1254, 0.6498], ["H", "8d", 0.172, 0.0126, 0.2137], ["H", "8d", 0.1857, 0.236, 0.3118], ["As", "8d", 0.1258, 0.4393, 0.8875], ["O", "8d", 0.0438, 0.303, 0.577], ["O", "8d", 0.0448, 0.3677, 0.364], ["O", "8d", 0.1074, 0.0051, 0.6595], ["O", "8d", 0.2037, 0.0626, 0.465], ["O", "8d", 0.2181, 0.3533, 0.7943]], "relaxed_in": "r²SCAN+rVV10", "starting_structure": "a measured one from the Crystallography Open Database"}, "ground_state": {"method": "r²SCAN+rVV10", "program": "our DFT code", "energy_above_hull_meV_per_atom": 5, "magnetic_order": "none"}, "notes_on_the_results": {"notes": ["Charges from +1 to −1 were calculated, in a supercell of 160 atoms whose images lie 10.5 Å apart. There, at one mean-value k-point, away from Γ, VASP relaxed 13 defect structures with PBEsol, and then, with r²SCAN+rVV10, the best at each charge that the defect held. A relaxation stops, often at its first step in the second functional, once it is predicted to gain under 4 meV more in the first or 8 meV in the second, and that gain is counted. One that runs out of steps may have up to 50 meV left. The size correction (after Kumagai and Oba) uses a static permittivity of 6.5 to 8.1 by axis. Of three sites it is on the one that is lowest at a charge of +1, by 0.57 and 0.74 eV in PBEsol. Its other charges were started only there, and on another site its levels may differ. Of the five sites that O has, only three were calculated.", "Aligned by the mean electrostatic potential, HSE06's valence-band top lies 0.81 eV below r²SCAN+rVV10's, and its conduction-band bottom 0.51 eV above r²SCAN+rVV10's, whose gap is 4.95 eV with the supercell's settings. Unless it is said below, a deep level stays put while those edges move, so its depth changes by that edge's shift.", "The level (+1/−1) takes more than one electron at once (negative U), and there the charge 0 lies 0.73 eV higher.", "At a charge of +1, it has 1 H at 1.31 Å, where O had 2 H at 0.97 Å (of which 1 H is now 1.65 Å away), and 2 H atoms have moved 0.6 to 0.7 Å away from the defect's site. At a charge of −1, it has 1 H at 1.07 Å, where O had 2 H at 0.97 Å (of which 1 H is now 2.02 Å away), and lies 0.4 Å off the site, and one O atom has moved 1.6 Å off its site.", "These energies put the crystal 5 meV per atom above its competing phases of other formulas, which is within the functional's error, so it is taken as level with them, which narrows the chemical potentials' range or fixes them.", "F₂, H₂ and O₂ are taken as no richer than at 1000 K and 1 bar, and all else is at 0 K. With the Fermi level less than 2.13 eV above the valence-band top, or less than 0.92 eV below the conduction-band bottom, its energy is below zero, so it would form until it had pushed the Fermi level back.", "Only the nearest neighbours are listed, so longer bonds may be left out. HSE06 often makes so wide a gap too narrow, by a few tenths of an eV or, in the widest, by over 2 eV, so levels may lie further from one edge or both than is given, and one just inside the true gap may be missed. The edges' error also passes into the formation energies of charged states, and of those with a shallow or localised carrier."], "on_the_method": {"known_error": "Twenty donors' levels were 0.15 eV from measured ones on average, but the seven deeper than 0.1 eV were 0.4 off and the worst 1.4; formation energies were 0.5 eV off for Schottky and Frenkel pairs, nearly all in halides, and a like calculation of neutral oxygen vacancies was 0.8 eV off."}}, "run_times": {"this_property": ["Our DFT code, r²SCAN single point, 2 runs (80 atoms): 17 s (12 k-points) and 28 s (48 k-points) on 16 vCPUs (AMD EPYC).", "Our DFT code, r²SCAN single point with band energies, 3 runs (80 atoms): from 13 s (30 k-points, bands at 4 k-points) to 34 s (12 k-points, bands at 22 k-points) on 16 vCPUs (AMD EPYC), summing to 66 s.", "Our DFT code, HSE06 single point with band energies (80 atoms, 8 k-points, bands at 1 k-point): 3.0 min on 32 vCPUs (AMD EPYC).", "Our DFT code, r²SCAN DFPT Γ-point phonons, permittivity and Born charges with their ground state (80 atoms, 12 k-points, further k-points of its own for the field's response): 3.4 min on 16 vCPUs (AMD EPYC).", "pydefect, finite-size charge corrections, 16 runs: 2 to 3 s each on 4 vCPUs, summing to 37 s.", "Its runs, timed or not, include those on the perfect crystal, and any on an element, but not those behind its hull of competing phases."]}}